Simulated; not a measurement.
{"reaction": "SiH3(NMe2) + HF → SiH3F + HNMe2", "what": "Exchange of NMe2 in (dimethylamino)silane with HF, in the gas", "ligands": {"NMe2": "dimethylamido"}, "about": "Each species is calculated as one uncharged molecule in vacuum, in its lowest form found, whatever its form in a real solid, liquid or vapour. Molecules are chosen to fill series, and some have never been made.", "series": ["Exchange of X in SiH3X with HF, in the gas", "Exchange of NMe2 in Si(NMe2)Z3 with HF, in the gas", "Exchange of NMe2 in SiH3(NMe2) with a co-reactant, in the gas"], "method": {"program": "The DFT code, in Gaussian basis sets, with all electrons and scalar relativity (X2C).", "structures": "Shapes, conformers and spins were searched with the learned potential OrbMol-v2. The lowest few of each spin were then relaxed in PBE0-D3(BJ), which also gave the harmonic vibrations. That used x2c-TZVPPall on C and H, and the energies' basis on other atoms.", "energies": "Single points on those structures, each with a search for lower electronic states, in x2c-TZVPPall (quadruple zeta from K on) with added diffuse functions, and with no counterpoise correction. Open shells are unrestricted, and so is a singlet where that lowers it. Each species has the spin that is lowest in ωB97M-V, which is the main method. ωB97M(2) is a double hybrid.", "CCSD(T)": "On restricted Hartree–Fock orbitals, in x2c-TZVPPall, plus MP2's change on going to x2c-QZVPPall with added diffuse functions. Hf to Hg instead have cc-pwCVTZ-PP and cc-pwCVQZ-PP, with core potentials. The valence is correlated, with any shells just under it, and the rest is frozen. It isn't extrapolated to a complete basis.", "thermal_terms": "An ideal gas at 1 bar, of rigid rotors with PBE0-D3(BJ)'s unscaled harmonic vibrations. The entropy of modes under about 100 cm⁻¹ is damped by Grimme's formula. Only one conformer counts, so entropies and free energies of floppy molecules are rough. All the methods share these terms, and the spin–orbit shift.", "charges_and_bond_orders": "Intrinsic charges and spin populations come from the DFT code's own form of intrinsic atomic orbitals, and bond orders are Wiberg–Mayer indices in similar orbitals.", "spin_orbit_coupling": "Only degenerate radicals' first-order lowering is counted, from their PBE0 orbitals, or for a free atom from the DFT code's built-in PBE atom."}, "check_against_measurements": "This reaction counts as unchecked, as the check had too few cases like it. On 30 measured exchange enthalpies (nearly all the mean, per ligand, of replacing all of a centre's halides, methyls or hydrides with HF or water), ωB97M-V is off by a mean of 5 kJ/mol (11%), and passes the marks that were set beforehand.", "check_of_the_search": "Of 139 random reactions that were searched again, with 2.5 times the effort and other random starts, 0 of 263 species and 2 of 32 saddles came out over 4 kJ/mol lower. The largest fall in a barrier was 41 kJ/mol (13%). The reaction enthalpies moved by a mean of 0.1 kJ/mol (0.04%). That leaves out 1 whose repeat hadn't ended.", "products_less_reactants": {"enthalpy_at_298_K_kJ_per_mol": {"ωB97M-V": -76.4, "PBE0-D3(BJ)": -70.4, "r²SCAN-D4": -79.3, "ωB97M(2)": -75.9, "CCSD(T)": -76.6}, "agreement": "The 5 values agree on its sign. They span 9 kJ/mol, or 12% of ωB97M-V's.", "its_parts_kJ_per_mol": {"ωB97M-V electronic energy": -81.3, "spin–orbit shift": 0.0, "PBE0-D3(BJ) zero-point energy": 8.5, "heating to 298 K": -3.6}, "PBE0-D3(BJ)_entropy_at_298_K_J_per_mol_K": 10, "ωB97M-V_Gibbs_energy_at_1_bar_kJ_per_mol": {"298 K": -79, "500 K": -81, "700 K": -82}, "D3(BJ)_dispersion's_part_of_PBE0's_value_kJ_per_mol": 6.7}, "barrier": {"path": "One step, in the reactant's spin, in which one molecule of the co-reactant binds to the centre, and passes a hydrogen to the leaving ligand's donor atom. No other mechanism was searched, and one may be faster. Any complex of the two reactants isn't calculated here. Where a Lewis acid meets a base such as NH3 or H2O, the barrier from their complex can be higher by 100 kJ/mol or more.", "search": "It's the lowest found in 16 tries with the learned potential OrbMol-v2, refined in PBE0-D3(BJ). Only the potential's own saddle, which lies close by, was followed downhill to both sides.", "check_against_measurements": "This kind of step is unchecked, as the check had no such case. A check on 9 measured activation energies (of β-hydride elimination from alkyls of B, Al and Ga, and of the decay of SiH4, Si2H6 and GeH4) missed its marks, as only 5 gave a saddle in PBE0. With ωB97M-V added for such saddles, 9 of the same cases give one, and ωB97M-V is off by a mean of 10 kJ/mol (6.3%), and most on Si2H6, whose saddle lies under its products. Its changes between like molecules are 83% off, and too few are clear for a verdict.", "from_the_separate_reactants_to_the_saddle_without_tunnelling": {"enthalpy_at_298_K_kJ_per_mol": {"ωB97M-V": 2.8, "PBE0-D3(BJ)": 0.0, "r²SCAN-D4": -7.4, "ωB97M(2)": 4.9, "CCSD(T)": 10.5}, "agreement": "The 5 values disagree on its sign. They span 18 kJ/mol.", "its_parts_kJ_per_mol": {"ωB97M-V electronic energy": 2.8, "spin–orbit shift": 0.0, "PBE0-D3(BJ) zero-point energy": 6.6, "heating to 298 K": -6.6}, "PBE0-D3(BJ)_entropy_at_298_K_J_per_mol_K": -155, "ωB97M-V_Gibbs_energy_at_1_bar_kJ_per_mol": {"298 K": 49, "500 K": 81, "700 K": 113}, "D3(BJ)_dispersion's_part_of_PBE0's_value_kJ_per_mol": -6.0}, "saddle_in_PBE0-D3(BJ)": {"imaginary_wavenumber_cm⁻¹": 520, "breaking": [{"bond": "F–H", "length_Å": 1.254, "order": 0.28}, {"bond": "Si–N", "length_Å": 1.841, "order": 0.67}], "forming": [{"bond": "N–H", "length_Å": 1.17, "order": 0.53}, {"bond": "Si–F", "length_Å": 2.26, "order": 0.14}], "moving_hydrogen's_intrinsic_charge_e": 0.37, "centre's_intrinsic_charge_e": 0.81, "atoms_Å": "Si 0.000 0.000 0.000; H 1.152 -0.087 0.914; H -0.622 1.340 0.287; H 0.205 -0.019 -1.459; C -2.586 -0.964 -0.306; N -1.392 -1.086 0.524; C -1.686 -1.027 1.954; H -3.044 0.022 -0.187; H -3.313 -1.728 -0.024; H -2.318 -1.106 -1.353; H -0.773 -1.212 2.520; H -2.420 -1.792 2.212; H -2.084 -0.047 2.229; F 0.463 -2.198 -0.248; H -0.677 -1.959 0.215"}}, "rates": {"method": "Transition-state theory for this one path, with no tunnelling or recrossing, for a free precursor molecule in 100 Pa of the co-reactant. It's capped where the step or its reverse would outrun the collisions of hard spheres 5 Å across. Where the two bind by over about 90 kJ/mol, most of the precursor can be held as their complex, and reacts more slowly than this. It's the forward rate alone, in the high-pressure limit, so a small molecule at a reactor's pressure can be far slower, and a surface far faster. The rates aren't checked against measurements, and an error of 10 kJ/mol changes one 8-fold at 300 °C. The methods share their entropies, whose error can be tenfold too, and isn't in the spread.", "200 °C": {"log10_of_the_rate_per_s": {"ωB97M-V": 1.5, "PBE0-D3(BJ)": 1.8, "r²SCAN-D4": 2.6, "ωB97M(2)": 1.3, "CCSD(T)": 0.7}, "spread_across_methods_in_powers_of_ten": 2.0, "in_ωB97M-V": {"set_by": "the saddle", "ΔH_kJ_per_mol": 1, "log10_of_the_prefactor_of_exp(−ΔH/RT)_per_s": 1.7}}, "300 °C": {"log10_of_the_rate_per_s": {"ωB97M-V": 1.6, "PBE0-D3(BJ)": 1.9, "r²SCAN-D4": 2.5, "ωB97M(2)": 1.4, "CCSD(T)": 0.9}, "spread_across_methods_in_powers_of_ten": 1.6, "in_ωB97M-V": {"set_by": "the saddle", "ΔH_kJ_per_mol": 1, "log10_of_the_prefactor_of_exp(−ΔH/RT)_per_s": 1.7}}, "400 °C": {"log10_of_the_rate_per_s": {"ωB97M-V": 1.7, "PBE0-D3(BJ)": 1.9, "r²SCAN-D4": 2.5, "ωB97M(2)": 1.5, "CCSD(T)": 1.1}, "spread_across_methods_in_powers_of_ten": 1.4, "in_ωB97M-V": {"set_by": "the saddle", "ΔH_kJ_per_mol": 1, "log10_of_the_prefactor_of_exp(−ΔH/RT)_per_s": 1.7}}}, "species": [{"species": "SiH3(NMe2)", "name": "(dimethylamino)silane", "formula": "C2H9NSi", "spin": "singlet", "starts_relaxed": {"by the learned potential": 16, "by DFT, until clearly higher": 1}, "in_PBE0-D3(BJ)": {"bonds_to_the_centre": [{"ligand": "H", "count": 2, "distances_Å": {"Si–H": 1.485}, "bond_order": 0.95, "relaxed_force_constant_N_per_m": 281, "ligand's_intrinsic_charge_e": -0.14}, {"ligand": "H", "count": 1, "distances_Å": {"Si–H": 1.497}, "bond_order": 0.89, "relaxed_force_constant_N_per_m": 265, "ligand's_intrinsic_charge_e": -0.17}, {"ligand": "NMe2", "count": 1, "distances_Å": {"Si–N": 1.717}, "bond_order": 0.89, "relaxed_force_constant_N_per_m": 412, "ligand's_intrinsic_charge_e": -0.34}], "angles_degrees": {"H–Si–H": [107, 111], "H–Si–N": [108, 115]}, "centre's_charge_e": {"intrinsic": 0.79, "Bader": 2.82}, "dipole_moment_D": 0.99, "highest_filled_level_eV": -6.41, "orbital_gap_eV": 6.18, "zero_point_energy_kJ_per_mol": 281.1, "entropy_at_298_K_J_per_mol_K": 327, "strongest_harmonic_infrared_bands_[cm⁻¹,km/mol]": [[968, 325], [2151, 180], [2220, 212], [2979, 172], [3036, 86]], "atoms_Å": "Si 0.000 0.000 0.000; H 1.005 0.355 1.035; H -0.252 1.139 -0.920; H 0.577 -1.113 -0.817; C -2.717 -0.408 0.069; N -1.474 -0.368 0.800; C -1.480 -1.180 1.992; H -3.546 -0.082 0.707; H -2.961 -1.416 -0.300; H -2.676 0.263 -0.791; H -0.539 -1.070 2.533; H -1.625 -2.249 1.778; H -2.289 -0.866 2.663"}}, {"species": "HF", "name": "hydrogen fluoride", "formula": "HF", "smiles": "F", "spin": "singlet"}, {"species": "SiH3F", "name": "fluorosilane", "formula": "H3FSi", "spin": "singlet", "starts_relaxed": {"by the learned potential": 16, "by DFT, until clearly higher": 3}, "in_PBE0-D3(BJ)": {"bonds_to_the_centre": [{"ligand": "H", "count": 3, "distances_Å": {"Si–H": 1.481}, "bond_order": 0.93, "relaxed_force_constant_N_per_m": 290, "ligand's_intrinsic_charge_e": -0.15}, {"ligand": "F", "count": 1, "distances_Å": {"Si–F": 1.601}, "bond_order": 0.66, "relaxed_force_constant_N_per_m": 518, "ligand's_intrinsic_charge_e": -0.57}], "angles_degrees": {"F–Si–H": [108], "H–Si–H": [111]}, "centre's_charge_e": {"intrinsic": 1.01, "Bader": 2.88}, "dipole_moment_D": 1.3, "highest_filled_level_eV": -9.79, "orbital_gap_eV": 9.32, "zero_point_energy_kJ_per_mol": 71.4, "entropy_at_298_K_J_per_mol_K": 239, "strongest_harmonic_infrared_bands_[cm⁻¹,km/mol]": [[717, 103], [871, 65], [954, 155], [979, 183], [2250, 287]], "atoms_Å": "Si 0.000 0.000 0.000; H 0.004 1.118 -0.970; H -0.949 0.270 1.104; H 1.362 -0.237 0.529; F -0.480 -1.324 -0.762"}}, {"species": "HNMe2", "name": "dimethylamine", "formula": "C2H7N", "smiles": "CNC", "spin": "singlet"}], "run_times": ["search over shapes, conformers and spins, with the learned potential OrbMol-v2, 4 runs (2 to 13 atoms): 10 to 16 s each on 4 vCPUs (AMD EPYC, Intel Xeon).", "PBE0-D3(BJ) relaxations and vibrations, in the DFT code, 4 runs (2 to 13 atoms): 4 to 25 s each on 4 vCPUs (AMD EPYC).", "single points in four functionals, with PBE0's charges and bond orders, in the DFT code, 5 runs (2 to 15 atoms): 9 to 67 s each on 4 vCPUs (AMD EPYC).", "CCSD(T) in a triple-zeta basis, and MP2 in a quadruple-zeta one, in the DFT code, 2 runs (13 to 15 atoms): 14 to 69 s each on 16 vCPUs (AMD EPYC).", "CCSD(T) in a triple-zeta basis, and MP2 in a quadruple-zeta one, in the DFT code, 2 runs (2 to 5 atoms): 3 to 4 s each on 4 vCPUs (AMD EPYC).", "CCSD(T) in a triple-zeta basis, and MP2 in a quadruple-zeta one, in the DFT code (10 atoms): 11 s on 8 vCPUs (AMD EPYC).", "search for the saddle point, with the learned potential OrbMol-v2 (15 atoms): 149 s on 4 vCPUs (AMD EPYC).", "PBE0-D3(BJ) saddle search and vibrations, in the DFT code (15 atoms): 80 s on 4 vCPUs (AMD EPYC)."]}